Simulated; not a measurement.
{"formula": "BaMgZnAl2", "space_group": "Imm2", "property": "electric field gradients and quadrupole couplings", "method": {"name": "r²SCAN", "program": "dft", "known_error": "In our tests on 74 crystals, 83 quadrupole couplings of various elements lay typically 10% from the measured ones, and within 25% four times in five, though small ones can be far off."}, "notes": ["The gradients are for atoms at rest. Vzz is the tensor's principal value of largest size. A coupling is the size of eQVzz/h, for the isotope's tabulated quadrupole moment Q (Stone, IAEA, INDC(NDS)-0833, 2021). A site's number counts its element's sites in the structure's order."], "caution": "Some of these results are doubtful; see the notes after them.", "structure": {"cell": {"a": 4.529, "b": 4.631, "c": 11.695}, "sites": [["Ba", "2a", 0, 0, 0], ["Mg", "2b", 0, 0.5, 0.2472], ["Zn", "2a", 0, 0, 0.6135], ["Al", "2a", 0, 0, 0.384], ["Al", "2b", 0, 0.5, 0.747]], "relaxed_in": "r²SCAN", "starting_structure": "a calculated one from the Alexandria database"}, "values": {"sites": {"Ba": {"Vzz_1e21_V_per_m2": 4.86, "asymmetry": 0.19, "isotope": "137Ba", "quadrupole_coupling_size_MHz": 27.8, "highest_NQR_line_MHz": 14.0}, "Mg": {"Vzz_1e21_V_per_m2": -0.73, "asymmetry": 0.79, "isotope": "25Mg", "quadrupole_coupling_size_MHz": 3.5, "highest_NQR_line_MHz": 0.957}, "Zn": {"Vzz_1e21_V_per_m2": 2.03, "asymmetry": 0.29, "isotope": "67Zn", "quadrupole_coupling_size_MHz": 5.99, "highest_NQR_line_MHz": 1.77}, "Al1": {"Vzz_1e21_V_per_m2": 0.31, "asymmetry": 0.29, "Vzz_axis": "along c (towards a neighbouring Zn)", "isotope": "27Al", "quadrupole_coupling_size_MHz": 1.11, "highest_NQR_line_MHz": 0.327}, "Al2": {"Vzz_1e21_V_per_m2": 0.86, "asymmetry": 0.62, "Vzz_axis": "along b", "isotope": "27Al", "quadrupole_coupling_size_MHz": 3.05, "highest_NQR_line_MHz": 0.86}}}, "ground_state": {"method": "r²SCAN", "program": "dft", "energy_above_hull_meV_per_atom": 18, "magnetic_order": "none"}, "notes_on_the_results": {"notes": ["At Al1, a coarser mesh of k-points changes the gradient by 7%.", "By Löwdin's projections, Al1's p orbital along the axis of Vzz holds 0.91 electrons, and the two across it 0.87 each on average; Al2's p orbital along the axis of Vzz holds 0.98 electrons, and the two across it 0.85 each on average. These counts move charge from anions to cations, so they compare only between sites with like neighbours, and to about 0.03 electron. In our tests an imbalance of under 0.2 electron followed the gradient poorly.", "At Ba, Mg and Zn, a coarser mesh of k-points may change the gradient by up to a quarter, or by 0.04 × 10²¹ V/m² where it is small."]}, "run_times": {"this_property": ["r²SCAN single point with electric field gradients (5 atoms, 3,240 k-points): 15 s on 16 vCPUs (AMD EPYC).", "r²SCAN single point with electric field gradients (5 atoms, 1,600 k-points): 27 s on 4 vCPUs (AMD EPYC).", "r²SCAN single point (5 atoms, 864 k-points): 22 s on 4 vCPUs (AMD EPYC).", "Together these used 7.3 vCPU-minutes."]}}